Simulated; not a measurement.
{"formula": "La4UN5", "space_group": "I4", "property": "magnetic ground state among collinear orders", "method": {"name": "r²SCAN", "program": "dft", "known_error": "On compounds of Ce, Yb and the actinides in our tests, it told rightly whether a magnet has a net moment or is an antiferromagnet in 29 of 41, and gave moments to 30 of 43 that have no magnetic order. Its competing phases and elements may have used any of our builds. Put on one zero, their energies agreed within 0.13 meV per atom in nine of ten, but about one magnetic run in fifty ended in another state."}, "notes": ["The moments are spins alone, and a site's is that within a sphere whose radius is about 0.4 of its atom's shortest bond.", "A label such as N2 counts that element's sites, in the structure's order.", "The values with spin–orbit coupling rest on a further run, with no atom moved and the spins started along c. All the others leave it out. A small change in an actinide's spin doesn't show that the coupling matters little.", "A partly filled 5f shell has several states in r²SCAN, and a calculation can end in one that is up to 0.1 eV per atom above the lowest, with another gap and another ranking of the magnetic orders. In our tests, r²SCAN's volumes for metals with moments on uranium ran from 4% too small to 7% too large. In our tests against measurement, r²SCAN bound U₂N₃ too strongly, by 0.12 to 0.15 eV per atom, though it had UN's formation energy right.", "The moments on uranium are the spins alone, without the orbital moment, which opposes the spin and is usually as large or larger. The real moments on uranium, and their order, may be quite different, and in many such metals they vanish.", "DFT can miss strong correlation in the 5f bands of uranium, so the real states at the Fermi level may be quite different.", "r²SCAN can give a metal moments that are too large, or that the real one lacks, and can choose the wrong order."], "caution": "Some of these results are doubtful; see the notes after them.", "structure": {"cell": {"a": 8.189, "c": 5.222}, "sites": [["La", "8c", 0.1016, 0.3001, 0], ["U", "2a", 0, 0, 0.4913], ["N", "2a", 0, 0, 0.0315], ["N", "8c", 0.089, 0.2612, 0.4973]], "relaxed_in": "r²SCAN", "starting_structure": "a calculated one from the Alexandria database"}, "values": {"magnetic_order": "antiferromagnetic", "kind_of_order_is_decided_in_this_method": true, "net_moment_μB_per_formula_unit": 0.0, "site_moments_μB": {"U": [0.87, -0.87], "N2": [0.04, -0.04]}, "with_spin_orbit": {"sizes_of_spin_moments_μB": {"U": 0.73}}, "without_it_on_the_same_k_points": {"sizes_of_spin_moments_μB": {"U": 0.86}}, "list_of_orders": [{"order": "parallel spins", "energy_meV_per_magnetic_atom": 0}, {"order": "the ground state's order (spins opposed in none of the U–U pairs at 5.23 Å and all at 6.35 Å)", "energy_meV_per_magnetic_atom": 1.1}, {"order": "spins opposed in all of the U–U pairs at 5.23 Å and half at 6.35 Å", "energy_meV_per_magnetic_atom": 2.1}, {"order": "spins opposed in none of the U–U pairs at 5.23 Å and half at 6.35 Å", "energy_meV_per_magnetic_atom": 3.5}]}, "ground_state": {"method": "r²SCAN", "program": "dft", "energy_above_hull_meV_per_atom": 15}, "notes_on_the_results": {"notes": ["By their coarse meshes of k-points, the list's energies can be several meV off.", "Spins are parallel out to 5.22 Å, and opposed in all of the U–U pairs at 6.35 Å and in none at 8.19 Å. The spins form alternating (100) layers, 4.1 Å apart. The pairs that N bridges at over 140° are U–N–U at 5.22 Å (180°), all parallel.", "This is the lowest state found from seven collinear starts. The list's distances and energies, per U, are from rougher runs with fewer k-points, on the structure relaxed from parallel spins. With the two compared states relaxed and with the full k-points, this state lies 8.0 meV per U below parallel spins. The list leaves out the state without moments, which lies at +154."]}}